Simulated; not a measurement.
{"formula": "BaGa2Sb2O7", "space_group": "R32", "property": "band gap under pressure", "method": {"name": "r²SCAN, from cells of slightly less and more volume with the shape and atoms relaxed, at 0 K", "program": "dft", "known_error": "In our tests of r²SCAN on nine mostly stiff crystals without moments, the gap's dE/d ln V was on average 1.0 eV from the measured one and its dE/dP 7 meV per GPa, though a soft crystal's error per GPa can be many times that."}, "notes": ["The slopes leave out spin–orbit coupling, which can change them.", "The remaining notes are on the crystal's structure and ground state.", "The gap in r²SCAN is typically 20 to 30% too narrow, by our tests."], "caution": "Some of these results are doubtful; see the notes after them.", "structure": {"cell": {"a": 5.519, "c": 24.686}, "sites": [["Ba", "3a", 0, 0, 0], ["Ga", "6c", 0, 0, 0.4275], ["Sb", "6c", 0, 0, 0.2226], ["O", "3b", 0, 0, 0.5], ["O", "18f", 0.0091, 0.6052, 0.9324]], "relaxed_in": "r²SCAN", "starting_structure": "a calculated one, made by putting other elements into a structure from the Materials Project or the Crystallography Open Database and relaxing it with the learned potential PET-OMat"}, "values": {"gap_slope_with_pressure_meV_per_GPa": -42.3, "gap_slope_with_log_volume_eV": 2.33, "least_direct_gap_slope_with_log_volume_eV": 1.14, "hydrostatic_bulk_modulus_GPa": 55.0}, "ground_state": {"method": "r²SCAN", "program": "dft", "energy_above_hull_meV_per_atom": 9, "band_gap_eV": 3.67, "band_gap_with_spin_orbit_eV": 3.66, "magnetic_order": "none"}, "notes_on_the_results": {"notes": ["With 2% less and more volume (steps of 0.02 in ln V), and the shape and atoms relaxed, the pressure changes by +1.14 and −1.06 GPa, which is a bulk modulus of 55.0 GPa. Each 1% of volume changes a by 0.23% and c by 0.54%.", "The r²SCAN gap changes by −49 meV when squeezed and by +44 meV when stretched, so dE/d ln V is 2.33 eV and dE/dP is −42.3 meV per GPa.", "The least direct gap changes by −25 meV when squeezed and by +21 meV when stretched, so its dE/d ln V is 1.14 eV and its dE/dP is −20.7 meV per GPa.", "Its elastic constants didn't settle whether the structure is mechanically stable, and these results are for it with its symmetry kept."]}, "run_times": {"this_property": ["r²SCAN relaxation in a fixed cell, 5 runs (12 atoms, 196 k-points): from 10 s (2 steps) to 16 s (5 steps) on 16 vCPUs (AMD EPYC), summing to 68 s.", "r²SCAN single point with band energies, 3 runs (12 atoms, 49 k-points, bands at 29 k-points): 17 to 18 s each on 4 vCPUs (AMD EPYC), summing to 52 s.", "Together these used 22 vCPU-minutes."]}}